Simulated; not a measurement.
{"formula": "KFe4HC13O13", "space_group": "Cc", "property": "electric field gradients and quadrupole couplings", "method": {"name": "r²SCAN+rVV10", "program": "dft", "known_error": "In our tests on 74 crystals, 83 quadrupole couplings of various elements lay typically 10% from the measured ones, and within 25% four times in five, though small ones can be far off."}, "notes": ["The gradients are for atoms at rest. Vzz is the tensor's principal value of largest size. A coupling is the size of eQVzz/h, for the isotope's tabulated quadrupole moment Q (Stone, IAEA, INDC(NDS)-0833, 2021). A site's number counts its element's sites in the structure's order.", "Our tests had no ²H. Where water or a CH₃, NH₃ or NH₄ group turns, a measured coupling is an average, and can be far smaller.", "The remaining notes are on the crystal's structure and ground state.", "The gap in r²SCAN+rVV10 is typically 20 to 30% too narrow, by our tests."], "caution": "Some of these results are doubtful; see the notes after them.", "structure": {"cell": {"a": 9.152, "b": 13.487, "c": 14.318, "beta": 91.8}, "sites": [["K", "4a", -0.0028, 0.0515, -0.0031], ["Fe", "4a", 0.0164, 0.3746, 0.1344], ["Fe", "4a", 0.1891, 0.2483, 0.2249], ["Fe", "4a", 0.2733, 0.2169, 0.6767], ["Fe", "4a", 0.4643, 0.1743, 0.8056], ["H", "4a", 0.492, 0.0754, 0.7372], ["C", "4a", 0.0415, 0.4136, 0.3832], ["C", "4a", 0.0566, 0.3139, 0.0302], ["C", "4a", 0.1315, 0.1271, 0.6644], ["C", "4a", 0.1621, 0.4576, 0.1255], ["C", "4a", 0.1754, 0.311, 0.7317], ["C", "4a", 0.2596, 0.1625, 0.3086], ["C", "4a", 0.2577, 0.2679, 0.566], ["C", "4a", 0.2792, 0.3471, 0.28], ["C", "4a", 0.2853, 0.1339, 0.8265], ["C", "4a", 0.3175, 0.2283, 0.1371], ["C", "4a", 0.3786, 0.046, 0.59], ["C", "4a", 0.4638, 0.2634, 0.6906], ["C", "4a", 0.4735, 0.2784, 0.8785], ["O", "4a", 0.0317, 0.1576, 0.1746], ["O", "4a", 0.0356, 0.0735, 0.6502], ["O", "4a", 0.0828, 0.2723, 0.9625], ["O", "4a", 0.0866, 0.4746, 0.4319], ["O", "4a", 0.11, 0.3726, 0.7665], ["O", "4a", 0.1852, 0.0996, 0.8628], ["O", "4a", 0.258, 0.3022, 0.4922], ["O", "4a", 0.2562, 0.4878, 0.6132], ["O", "4a", 0.3078, 0.1086, 0.3633], ["O", "4a", 0.2988, 0.0104, 0.0553], ["O", "4a", 0.3461, 0.4087, 0.3174], ["O", "4a", 0.4059, 0.2158, 0.0831], ["O", "4a", 0.4771, 0.3482, 0.9251]], "relaxed_in": "r²SCAN+rVV10", "starting_structure": "a measured one from the Crystallography Open Database"}, "values": {"sites": {"K": {"Vzz_1e21_V_per_m2": -1.63, "asymmetry": 0.57, "Vzz_axis": "at 20° to its shortest bond (to O)", "isotope": "39K", "quadrupole_coupling_size_MHz": 2.38, "highest_NQR_line_MHz": 1.25}, "Fe1": {"Vzz_1e21_V_per_m2": -4.21, "asymmetry": 0.42}, "Fe2": {"Vzz_1e21_V_per_m2": 3.88, "asymmetry": 0.79}, "Fe3": {"Vzz_1e21_V_per_m2": -11.7, "asymmetry": 0.05}, "Fe4": {"Vzz_1e21_V_per_m2": -4.93, "asymmetry": 0.28}, "H": {"Vzz_1e21_V_per_m2": -0.72, "asymmetry": 0.68, "isotope": "2H", "quadrupole_coupling_size_MHz": 0.049, "highest_NQR_line_MHz": 0.046}, "C1": {"Vzz_1e21_V_per_m2": -6.58, "asymmetry": 0.09}, "C2": {"Vzz_1e21_V_per_m2": -6.6, "asymmetry": 0.04}, "C3": {"Vzz_1e21_V_per_m2": -6.74, "asymmetry": 0.03}, "C4": {"Vzz_1e21_V_per_m2": -6.55, "asymmetry": 0.08}, "C5": {"Vzz_1e21_V_per_m2": -6.55, "asymmetry": 0.05}, "C6": {"Vzz_1e21_V_per_m2": -6.68, "asymmetry": 0.09}, "C7": {"Vzz_1e21_V_per_m2": -6.45, "asymmetry": 0.07}, "C8": {"Vzz_1e21_V_per_m2": -6.41, "asymmetry": 0.05}, "C9": {"Vzz_1e21_V_per_m2": -5.84, "asymmetry": 0.18}, "C10": {"Vzz_1e21_V_per_m2": -6.64, "asymmetry": 0.04}, "C11": {"Vzz_1e21_V_per_m2": -6.41, "asymmetry": 0.05}, "C12": {"Vzz_1e21_V_per_m2": 2.54, "asymmetry": 0.9}, "C13": {"Vzz_1e21_V_per_m2": -6.46, "asymmetry": 0.06}, "O1": {"Vzz_1e21_V_per_m2": -8.66, "asymmetry": 0.37, "isotope": "17O", "quadrupole_coupling_size_MHz": 5.36, "highest_NQR_line_MHz": 1.57}, "O2": {"Vzz_1e21_V_per_m2": -1.06, "asymmetry": 0.27, "isotope": "17O", "quadrupole_coupling_size_MHz": 0.658, "highest_NQR_line_MHz": 0.194}, "O3": {"Vzz_1e21_V_per_m2": 1.1, "asymmetry": 0.4, "isotope": "17O", "quadrupole_coupling_size_MHz": 0.68, "highest_NQR_line_MHz": 0.198}, "O4": {"Vzz_1e21_V_per_m2": -0.79, "asymmetry": 0.98, "isotope": "17O", "quadrupole_coupling_size_MHz": 0.488, "highest_NQR_line_MHz": 0.129}, "O5": {"Vzz_1e21_V_per_m2": 1.18, "asymmetry": 0.8, "isotope": "17O", "quadrupole_coupling_size_MHz": 0.73, "highest_NQR_line_MHz": 0.2}, "O6": {"Vzz_1e21_V_per_m2": -4.02, "asymmetry": 0.04, "isotope": "17O", "quadrupole_coupling_size_MHz": 2.49, "highest_NQR_line_MHz": 0.746}, "O7": {"Vzz_1e21_V_per_m2": 0.82, "asymmetry": 0.39, "isotope": "17O", "quadrupole_coupling_size_MHz": 0.505, "highest_NQR_line_MHz": 0.147}, "O8": {"Vzz_1e21_V_per_m2": -0.78, "asymmetry": 0.99, "isotope": "17O", "quadrupole_coupling_size_MHz": 0.481, "highest_NQR_line_MHz": 0.127}, "O9": {"Vzz_1e21_V_per_m2": 1.61, "asymmetry": 0.81, "isotope": "17O", "quadrupole_coupling_size_MHz": 0.999, "highest_NQR_line_MHz": 0.273}, "O10": {"Vzz_1e21_V_per_m2": -1.77, "asymmetry": 0.38, "isotope": "17O", "quadrupole_coupling_size_MHz": 1.1, "highest_NQR_line_MHz": 0.32}, "O11": {"Vzz_1e21_V_per_m2": -0.98, "asymmetry": 0.65, "isotope": "17O", "quadrupole_coupling_size_MHz": 0.606, "highest_NQR_line_MHz": 0.17}, "O12": {"Vzz_1e21_V_per_m2": -1.24, "asymmetry": 0.98, "isotope": "17O", "quadrupole_coupling_size_MHz": 0.769, "highest_NQR_line_MHz": 0.204}, "O13": {"Vzz_1e21_V_per_m2": -0.91, "asymmetry": 0.47, "isotope": "17O", "quadrupole_coupling_size_MHz": 0.564, "highest_NQR_line_MHz": 0.163}}}, "ground_state": {"method": "r²SCAN+rVV10", "program": "dft", "energy_above_hull_meV_per_atom": 396, "magnetic_order": "none"}, "notes_on_the_results": {"notes": ["Where the asymmetry is near 1, Vzz's sign and axis say little.", "The remaining notes are on the crystal's structure and ground state.", "Its volume ends 8% smaller than in the measured structure from which it began."]}, "run_times": {"this_property": ["r²SCAN+rVV10 single point with electric field gradients (64 atoms, 48 k-points): 1.9 min on 16 vCPUs (AMD EPYC)."]}}